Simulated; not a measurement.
{"formula": "Al7BN8", "space_group": "Cm", "property": "a dopant's or impurity's charge states, levels and formation energy", "of": {"defect": "Fe on B's site"}, "series": ["Guests on B's site in Al7BN8 (Cm)", "Fe on B's site in different crystals"], "results": {"r²SCAN": {"method": {"name": "r²SCAN supercell at one k-point, searched from several starting structures in PBEsol, corrected for its size, and set against HSE06's band edges, with the energies of the states that are stable or nearly so from a larger supercell of 240 atoms", "program": "VASP 6.6.1 for the supercells and the alignment of the band edges, and our DFT code for the host's permittivities, gap in HSE06 and competing phases, with our own scripts for the search, the relaxations and the size correction", "known_error": "As it's run here, against 45 measured levels of 3d metals on a site (19 in Si or Ge), this method was 0.21 eV off on average, or 17% of the gap (101% at worst), and mostly too high, where guessing mid-gap is 24% off. Any that it didn't find in the gap (8) count as at its edge. That missed our pass mark, since it often mistook the change from one guest to another. As it's run here, 30 levels of 3d metals were 0.19 eV from measured ones on average, or 22% of their mean depth, and mostly too high. Any that it didn't find in the gap (1) count as at its edge. The tests of the method as it's run here weren't blind: the calculation, and our rules for which values count, were refined after results on those cases had been seen, though nothing was fitted to them. With earlier builds and no larger supercell, a blind test passed our mark on 28 levels of Ti to Cu, nearly all in tetrahedral semiconductors, whose depths were 0.18 eV from measured ones on average (21% of the mean depth), though both in gaps of over 3.5 eV were 0.8 eV too high. Formation energies were checked only for 8 interstitial 3d metals in Si, and were 0.43 eV (16%) from measured ones on average, and mostly too low.", "formation_energies": "They are VASP's, all lowered by 0.08 eV, which is our DFT code's difference from it on single points at a charge of 0, each with its own elements. That is because VASP's PAW files here are lighter."}, "values": {"host_band_gap_in_HSE06_eV": 5.08, "stable_charges": [2, 1, 0, -1, -2], "transition_levels": [{"charges": "+2/+1", "above_valence_band_eV": 0.15, "below_conduction_band_eV": 4.94}, {"charges": "+1/0", "above_valence_band_eV": 0.73, "below_conduction_band_eV": 4.35}, {"charges": "0/-1", "above_valence_band_eV": 3.24, "below_conduction_band_eV": 1.85}, {"charges": "-1/-2", "above_valence_band_eV": 5.0, "below_conduction_band_eV": 0.08}], "formation_energy_with_fermi_level_at_valence_band_top_eV": {"+3": -1.65, "+2": -2.02, "+1": -1.87, "0": -1.14, "-1": 2.1, "-2": 7.11, "-3": 12.2}, "formation_energy_with_fermi_level_in_mid_gap_eV": -1.14, "growth_for_these_energies": {"favours_the_defect": "most", "chemical_potentials_from_elements_at_0_K_eV": {"Fe": 0.0, "B": -1.72}, "in_equilibrium_with": ["the phases into which the crystal would decompose, in its place", "elemental Fe", "N₂ gas at 1000 K and 1 bar", "solid BN from the Materials Project"]}, "unpaired_electrons": {"+2": 3, "+1": 4, "0": 5, "-1": 4, "-2": null}, "capture_of_a_carrier": {"charge_before": -1, "captures": "hole", "zero_phonon_line_eV": 3.24, "relaxation_energy_eV": 0.66, "mean_phonon_energy_meV": 84, "huang_rhys_factor": 7.9, "classical_barrier_to_nonradiative_capture_eV": 2.52, "emission_peak_if_radiative_eV": 2.58, "emission_width_at_300_K_eV": 0.57}}, "bader_charges": {"method": "Bader's partition of r²SCAN's density in our DFT code, on VASP's structures and spins, in units of e. They are usually much smaller than formal charges.", "by_the_cell's_charge": {"+2": {"guest": 1.57, "atom_that_it_replaces": 2.16, "nearest_neighbours": [{"element": "N", "count": 4, "mean_charge": -1.97, "in_the_perfect_crystal": -2.41}]}, "+1": {"guest": 1.56, "atom_that_it_replaces": 2.16, "nearest_neighbours": [{"element": "N", "count": 4, "mean_charge": -2.12, "in_the_perfect_crystal": -2.41}]}, "0": {"guest": 1.53, "atom_that_it_replaces": 2.16, "nearest_neighbours": [{"element": "N", "count": 4, "mean_charge": -2.27, "in_the_perfect_crystal": -2.41}]}, "−1": {"guest": 1.19, "atom_that_it_replaces": 2.16, "nearest_neighbours": [{"element": "N", "count": 4, "mean_charge": -2.36, "in_the_perfect_crystal": -2.41}]}, "−2": {"guest": 0.72, "atom_that_it_replaces": 2.16, "nearest_neighbours": [{"element": "N", "count": 4, "mean_charge": -2.42, "in_the_perfect_crystal": -2.41}]}}}, "second_code": {"method": "Our DFT code repeated the stable states in r²SCAN as single points on VASP's structures and spins, with its own PAW files and its own energies of the elements. It then searched each for a lower electronic state, with the spin free and the atoms held. The structures, the band edges, any change in a larger supercell and any hydrogen-like estimate are taken from the first calculation, so those aren't checked.", "levels_above_valence_band": {"(+2/+1)": {"VASP_eV": 0.15, "dft_eV": 0.18, "difference_as_percent_of_the_gap": 0.7}, "(+1/0)": {"VASP_eV": 0.73, "dft_eV": 0.76, "difference_as_percent_of_the_gap": 0.5}, "(0/−1)": {"VASP_eV": 3.24, "dft_eV": 3.23, "difference_as_percent_of_the_gap": -0.1}, "(−1/−2)": {"VASP_eV": 5.0, "dft_eV": 5.02, "difference_as_percent_of_the_gap": 0.3}}, "formation_energy_from_the_elements_in_mid_gap": {"VASP_eV": 0.66, "dft_eV": 0.58, "difference_as_percent": -12.2}, "search_by_charge": {"+2": "It found no state more than 0.05 eV lower.", "+1": "It found no state more than 0.05 eV lower.", "0": "It found no state more than 0.05 eV lower.", "−1": "It found no state more than 0.05 eV lower.", "−2": "It found no state more than 0.05 eV lower."}}}, "HSE06": {"method": {"name": "HSE06 supercell at one k-point, with the atoms relaxed from where r²SCAN left them after a search in PBEsol, and also from where the other hybrid did, and corrected for its size, with r²SCAN's changes of energy in a larger supercell of 240 atoms", "program": "Our DFT code, after the semilocal runs in VASP 6.6.1, with our own scripts for the search, the relaxations and the size correction", "known_error": "As it's run here, against 45 measured levels of 3d metals on a site (19 in Si or Ge), this method was 0.18 eV off on average, or 16% of the gap (101% at worst), where guessing mid-gap is 24% off. Any that it didn't find in the gap (7) count as at its edge. That missed our pass mark, since it often mistook the change from one guest to another. As it's run here, 30 levels of 3d metals were 0.18 eV from measured ones on average, or 21% of their mean depth. Any that it didn't find in the gap (5) count as at its edge. The tests of the method as it's run here weren't blind: the calculation, and our rules for which values count, were refined after results on those cases had been seen, though nothing was fitted to them."}, "values": {"host_band_gap_eV": 5.04, "stable_charges": [1, 0, -1, -3], "transition_levels": [{"charges": "+1/0", "above_valence_band_eV": 0.15, "below_conduction_band_eV": 4.9}, {"charges": "0/-1", "above_valence_band_eV": 2.79, "below_conduction_band_eV": 2.26}, {"charges": "-1/-3", "above_valence_band_eV": 4.89, "below_conduction_band_eV": 0.15}], "capture_of_a_carrier": {"charge_before": -1, "captures": "hole", "zero_phonon_line_eV": 2.79, "relaxation_energy_eV": 0.73, "mean_phonon_energy_meV": 84, "huang_rhys_factor": 8.7, "classical_barrier_to_nonradiative_capture_eV": 1.44, "emission_peak_if_radiative_eV": 2.06, "emission_width_at_300_K_eV": 0.61}}}, "DD-RSH-CAM": {"method": {"name": "DD-RSH-CAM supercell at one k-point, with the atoms relaxed from where r²SCAN left them after a search in PBEsol, and corrected for its size, with r²SCAN's changes of energy in a larger supercell of 240 atoms", "program": "Our DFT code, after the semilocal runs in VASP 6.6.1, with our own scripts for the search, the relaxations and the size correction", "known_error": "As it's run here, against 42 measured levels of 3d metals on a site (19 in Si or Ge), this method was 0.23 eV off on average, or 19% of the gap (89% at worst), where guessing mid-gap is 24% off. Any that it didn't find in the gap (7) count as at its edge. That missed our pass mark, since it often mistook the change from one guest to another. It gave no value for 3 more. As it's run here, 27 levels of 3d metals were 0.44 eV from measured ones on average, or 51% of their mean depth. We count that as a miss. Any that it didn't find in the gap (7) count as at its edge. It gave no value for 3 more, which may be the harder ones. The tests of the method as it's run here weren't blind: the calculation, and our rules for which values count, were refined after results on those cases had been seen, though nothing was fitted to them."}, "values": {"host_band_gap_eV": 5.89, "stable_charges": [1, 0, -1, -3], "transition_levels": [{"charges": "+1/0", "above_valence_band_eV": 0.3, "below_conduction_band_eV": 5.6}, {"charges": "0/-1", "above_valence_band_eV": 3.59, "below_conduction_band_eV": 2.3}, {"charges": "-1/-3", "above_valence_band_eV": 5.5, "below_conduction_band_eV": 0.39}], "capture_of_a_carrier": {"charge_before": -1, "captures": "hole", "zero_phonon_line_eV": 3.59, "relaxation_energy_eV": 0.88, "mean_phonon_energy_meV": 83, "huang_rhys_factor": 10.5, "classical_barrier_to_nonradiative_capture_eV": 2.1, "emission_peak_if_radiative_eV": 2.71, "emission_width_at_300_K_eV": 0.66}}}}, "agreement": "The functionals r²SCAN, HSE06 and DD-RSH-CAM agree that this defect can turn positive (a donor level) or negative (an acceptor level), but not on its charges: in r²SCAN it is stable at a charge of +2, +1, 0, −1 and −2; in HSE06 and DD-RSH-CAM at +1, 0, −1 and −3. A level counts here however deep it is, and needn't dope the crystal. Of the levels that can be compared, (+1/0) differs most: r²SCAN, HSE06 and DD-RSH-CAM put it 14%, 3% and 5% of the way up their gaps, and differ by 11% of the gap. These results aren't independent: the hybrids start from r²SCAN's structures and spins, or from each other's, and try no other charge, and r²SCAN takes HSE06's band edges. At a charge of −2 their spins differ, with a net moment of 3 μB in r²SCAN, 3 μB in HSE06 and 5 μB in DD-RSH-CAM.", "formation_energy_from_the_elements_in_mid_gap": {"about": "The guest comes from its element at 0 K, and any atom that it replaces returns to its own, so no compound limits their chemical potentials. The Fermi level is in the middle of HSE06's gap, and each method has its own lowest charge there. The elements have r²SCAN's structures and magnetic orders in each method, but for weak moments and moves worth under 0.05 eV, and any change that r²SCAN found in a larger supercell is added in each. Unless it's noted otherwise, the r²SCAN and rev-vdW-DF2 values are VASP's, shifted by our DFT code's difference from it on single points in r²SCAN. The HSE06 value comes from the same code and supercells as its levels, with no dispersion forces. The rev-vdW-DF2 value comes from single points in VASP on r²SCAN's structures and spins, at each charge within 0.5 eV of the lowest in r²SCAN. HSE06's and rev-vdW-DF2's formation energies haven't been checked against measurements. HSE06's value rests on elemental Fe, and a hybrid is poorly suited to a magnetic metal.", "r²SCAN": {"program": "VASP, shifted towards our DFT code", "charge": 0, "energy_eV": 0.58}, "HSE06": {"program": "our DFT code", "charge": 0, "energy_eV": 0.09, "by_charge_with_fermi_level_at_valence_band_top_eV": {"+1": -0.06, "0": 0.09, "−1": 2.88, "−3": 12.66}}, "rev-vdW-DF2": {"program": "VASP, shifted towards our DFT code", "charge": 0, "energy_eV": 1.4}, "agreement": {"on_the_sign": "too near zero to tell", "spread_eV": 1.31, "spread_as_percent_of_the_mean_size": 190}}, "explaining_quantities": {"about": "These are for the first supercell, and the charges that came out stable, except those whose energy is only an estimate. Each functional relaxes from the last one's structure, and stops once it's predicted to gain under 8 meV more (16 in r²SCAN, after its first step), so distances may be a few hundredths of an Å off its own minimum, or still the last one's. One k-point can split bonds that should be equal, by as much as 6% for a soft centre in a narrow gap, and so a splitting of that size doesn't show a real distortion. A guest's move off its site may be false too. Orbitals are Kohn–Sham ones at the supercell's one k-point, which misses the band edges, and count from that functional's own valence-band top with no correction for the cell's charge, so they aren't transition levels. The nearest atoms needn't all be bonded.", "host_band_edges_on_r²SCAN's_structure_with_the_mean_potentials_aligned": {"r²SCAN": {"valence_band_top_eV": 0.0, "conduction_band_bottom_eV": 4.35}, "HSE06": {"valence_band_top_eV": -0.65, "conduction_band_bottom_eV": 4.43}}, "host_static_permittivity_in_r²SCAN_principal_values": [8.9, 9.5, 9.6], "r²SCAN": {"moments_and_shares": "within VASP's atomic spheres", "nearest_atoms_of_the_replaced_atom_Å": {"N": [1.63, 1.68, 1.71, 1.71]}, "by_charge": {"+2": {"nearest_atoms_Å": {"N": [1.84, 1.86, 1.87, 1.88]}, "guest_off_its_site_Å": 0.11, "largest_move_of_a_host_atom_Å": 0.22, "the_cell's_moment_μB": 3, "moment_on_the_guest_μB": 2.79, "highest_filled_orbital": {"eV": -0.24, "percent_on_the_guest": 20}, "lowest_empty_orbital": {"eV": 0.09, "percent_on_the_guest": 39}}, "+1": {"nearest_atoms_Å": {"N": [1.88, 1.93, 1.94, 1.94]}, "guest_off_its_site_Å": 0.1, "largest_move_of_a_host_atom_Å": 0.27, "the_cell's_moment_μB": 4, "moment_on_the_guest_μB": 3.4, "highest_filled_orbital": {"eV": -0.09, "percent_on_the_guest": 24}, "lowest_empty_orbital": {"eV": 0.33, "percent_on_the_guest": 38}}, "0": {"no_atom_moved_in_this_functional": true, "nearest_atoms_Å": {"N": [1.96, 1.97, 1.99, 1.99]}, "guest_off_its_site_Å": 0.08, "largest_move_of_a_host_atom_Å": 0.31, "the_cell's_moment_μB": 5, "moment_on_the_guest_μB": 3.9, "highest_filled_orbital": {"eV": 0.29, "percent_on_the_guest": 33}, "lowest_empty_orbital": {"eV": 2.38, "percent_on_the_guest": 91}}, "-1": {"nearest_atoms_Å": {"N": [2.05, 2.06, 2.06, 2.08]}, "guest_off_its_site_Å": 0.1, "largest_move_of_a_host_atom_Å": 0.4, "the_cell's_moment_μB": 4, "moment_on_the_guest_μB": 3.45, "highest_filled_orbital": {"eV": 2.85, "percent_on_the_guest": 92}, "lowest_empty_orbital": {"eV": 3.67, "percent_on_the_guest": 94}}, "-2": {"is_settled": false, "nearest_atoms_Å": {"N": [2.12, 2.15, 2.15, 2.16]}, "guest_off_its_site_Å": 0.12, "largest_move_of_a_host_atom_Å": 0.49, "the_cell's_moment_μB": 3, "moment_on_the_guest_μB": 2.7, "highest_filled_orbital": {"eV": 4.24, "percent_on_the_guest": 94}, "lowest_empty_orbital": {"eV": 5.17, "percent_on_the_guest": 4}}}}, "HSE06": {"moments_and_shares": "Hirshfeld's and Voronoi's, in our DFT code", "nearest_atoms_of_the_replaced_atom_Å": {"N": [1.63, 1.68, 1.71, 1.71]}, "by_charge": {"+1": {"nearest_atoms_Å": {"N": [1.9, 1.93, 1.94, 1.94]}, "guest_off_its_site_Å": 0.1, "largest_move_of_a_host_atom_Å": 0.27, "the_cell's_moment_μB": 4, "moment_on_the_guest_μB": 3.64, "highest_filled_orbital": {"eV": -0.22, "percent_on_the_guest": 2}, "lowest_empty_orbital": {"eV": 0.82, "percent_on_the_guest": 22}}, "0": {"nearest_atoms_Å": {"N": [1.96, 1.97, 1.98, 1.98]}, "guest_off_its_site_Å": 0.08, "largest_move_of_a_host_atom_Å": 0.31, "the_cell's_moment_μB": 5, "moment_on_the_guest_μB": 4.04, "highest_filled_orbital": {"eV": 0.03, "percent_on_the_guest": 11}, "lowest_empty_orbital": {"eV": 3.8, "percent_on_the_guest": 79}}, "-1": {"nearest_atoms_Å": {"N": [2.06, 2.07, 2.08, 2.09]}, "guest_off_its_site_Å": 0.1, "largest_move_of_a_host_atom_Å": 0.42, "the_cell's_moment_μB": 4, "moment_on_the_guest_μB": 3.53, "highest_filled_orbital": {"eV": 1.8, "percent_on_the_guest": 82}, "lowest_empty_orbital": {"eV": 5.5, "percent_on_the_guest": 65}}, "-3": {"nearest_atoms_Å": {"N": [2.06, 2.06, 2.07, 2.08]}, "guest_off_its_site_Å": 0.09, "largest_move_of_a_host_atom_Å": 0.4, "the_cell's_moment_μB": 4, "moment_on_the_guest_μB": 3.52, "highest_filled_orbital": {"eV": 3.07, "percent_on_the_guest": 0}, "lowest_empty_orbital": {"eV": 5.28, "percent_on_the_guest": 75}}}}, "DD-RSH-CAM": {"moments_and_shares": "Hirshfeld's and Voronoi's, in our DFT code", "nearest_atoms_of_the_replaced_atom_Å": {"N": [1.63, 1.68, 1.71, 1.71]}, "by_charge": {"+1": {"nearest_atoms_Å": {"N": [1.94, 1.95, 1.95, 2.05]}, "guest_off_its_site_Å": 0.15, "largest_move_of_a_host_atom_Å": 0.29, "the_cell's_moment_μB": 4, "moment_on_the_guest_μB": 4.18, "highest_filled_orbital": {"eV": -0.25, "percent_on_the_guest": 0}, "lowest_empty_orbital": {"eV": 1.43, "percent_on_the_guest": 9}}, "0": {"nearest_atoms_Å": {"N": [1.98, 1.98, 1.99, 1.99]}, "guest_off_its_site_Å": 0.09, "largest_move_of_a_host_atom_Å": 0.32, "the_cell's_moment_μB": 5, "moment_on_the_guest_μB": 4.3, "highest_filled_orbital": {"eV": -0.14, "percent_on_the_guest": 2}, "lowest_empty_orbital": {"eV": 5.6, "percent_on_the_guest": 61}}, "-1": {"nearest_atoms_Å": {"N": [2.08, 2.1, 2.1, 2.11]}, "guest_off_its_site_Å": 0.11, "largest_move_of_a_host_atom_Å": 0.44, "the_cell's_moment_μB": 4, "moment_on_the_guest_μB": 3.68, "highest_filled_orbital": {"eV": 1.11, "percent_on_the_guest": 78}, "lowest_empty_orbital": {"eV": 6.73, "percent_on_the_guest": 2}}, "-3": {"nearest_atoms_Å": {"N": [2.07, 2.07, 2.08, 2.1]}, "guest_off_its_site_Å": 0.1, "largest_move_of_a_host_atom_Å": 0.41, "the_cell's_moment_μB": 4, "moment_on_the_guest_μB": 3.67, "highest_filled_orbital": {"eV": 3.37, "percent_on_the_guest": 0}, "lowest_empty_orbital": {"eV": 6.72, "percent_on_the_guest": 2}}}}}, "structure": {"host": {"relaxed_in": "r²SCAN", "relaxed_by": "our DFT code", "cell": {"a": 9.766, "b": 6.092, "c": 7.183, "beta": 132.7}, "sites": [["Al", "2a", 0, 0, 0], ["Al", "2a", 0.0951, 0, 0.6771], ["Al", "2a", 0.5158, 0, 0.004], ["Al", "4b", 0.2637, 0.2519, 0.5113], ["Al", "4b", 0.3422, 0.2447, 0.1726], ["B", "2a", 0.5887, 0, 0.6741], ["N", "2a", 0.3234, 0, 0.0039], ["N", "2a", 0.4203, 0, 0.671], ["N", "2a", 0.7938, 0, 0.9766], ["N", "2a", 0.9055, 0, 0.6749], ["N", "4b", 0.0727, 0.2707, 0.5221], ["N", "4b", 0.1504, 0.2458, 0.1743]], "starting_structure": "an ordered model of a disordered alloy, made by putting other elements into a structure from the Materials Project or the Crystallography Open Database and relaxing it with the learned potential PET-OMat"}, "defect_in_r²SCAN": {"supercell_vectors_Å": [[9.766, 0.0, 0.005], [4.883, -9.137, 0.003], [-0.018, 0.0, -10.558]], "the_16_nearest_atoms_from_the_guest_by_charge_Å": {"+2": [["N", -1.84, 0.0, 0.01], ["N", 0.47, 0.04, 1.8], ["N", 0.54, 1.59, -0.84], ["N", 0.53, -1.58, -0.87], ["N", 2.93, 0.01, 0.03], ["Al", 2.41, 0.02, 1.8], ["Al", 2.47, -1.55, -0.85], ["Al", 2.49, 1.57, -0.84], ["Al", -2.47, 0.02, 1.84], ["Al", -0.08, 1.53, -2.7], ["Al", -0.08, -1.53, -2.71], ["Al", -2.54, -1.59, -0.87], ["Al", -2.54, 1.61, -0.87], ["Al", -0.07, -3.14, 0.05], ["Al", -0.07, 3.16, 0.07], ["Al", -0.08, -1.6, 2.73]], "+1": [["N", -1.88, 0.0, 0.0], ["N", 0.48, 0.0, 1.87], ["N", 0.55, -1.62, -0.91], ["N", 0.55, 1.62, -0.91], ["N", 2.92, 0.0, 0.03], ["Al", 2.38, 0.0, 1.8], ["Al", 2.46, -1.56, -0.87], ["Al", 2.46, 1.57, -0.87], ["Al", -2.46, 0.0, 1.82], ["Al", -2.52, 1.59, -0.88], ["Al", -0.06, 1.54, -2.7], ["Al", -0.06, -1.54, -2.7], ["Al", -2.53, -1.59, -0.88], ["Al", -0.05, -3.13, 0.04], ["Al", -0.05, 3.13, 0.04], ["Al", -0.06, -1.6, 2.73]], "0": [["N", -1.96, 0.0, 0.0], ["N", 0.53, 0.0, 1.9], ["N", 0.61, -1.65, -0.93], ["N", 0.61, 1.65, -0.93], ["N", 2.96, 0.0, 0.03], ["Al", 2.4, 0.0, 1.8], ["Al", -2.46, 0.0, 1.79], ["Al", 2.49, -1.56, -0.87], ["Al", 2.49, 1.56, -0.87], ["Al", -2.52, 1.56, -0.86], ["Al", -2.52, -1.56, -0.86], ["Al", -0.04, 1.54, -2.68], ["Al", -0.04, -1.54, -2.68], ["Al", -0.03, 3.12, 0.03], ["Al", -0.03, -3.12, 0.03], ["Al", -0.03, -1.59, 2.72]], "-1": [["N", -2.05, -0.02, 0.01], ["N", 0.53, 0.03, 1.99], ["N", 0.6, -1.71, -0.97], ["N", 0.64, 1.73, -0.95], ["N", 2.95, 0.01, 0.04], ["Al", 2.37, 0.01, 1.81], ["Al", 2.45, -1.55, -0.86], ["Al", 2.47, 1.57, -0.86], ["Al", -2.48, 0.0, 1.79], ["Al", -2.53, 1.54, -0.83], ["Al", -0.05, 1.56, -2.65], ["Al", -0.06, -1.54, -2.68], ["Al", -2.55, -1.55, -0.84], ["Al", -0.04, -3.11, 0.02], ["Al", -0.04, 3.12, 0.02], ["Al", -0.04, -1.56, 2.72]], "-2, not settled": [["N", -2.12, 0.0, 0.03], ["N", 0.63, -1.81, -0.98], ["N", 0.63, 1.81, -0.98], ["N", 0.53, 0.0, 2.09], ["N", 2.96, 0.0, 0.06], ["Al", 2.33, 0.0, 1.83], ["Al", 2.43, -1.55, -0.84], ["Al", 2.43, 1.56, -0.84], ["Al", -2.47, 0.0, 1.8], ["Al", -0.06, 1.55, -2.63], ["Al", -0.06, -1.54, -2.63], ["Al", -2.54, -1.54, -0.81], ["Al", -2.54, 1.55, -0.81], ["Al", -0.05, -3.11, 0.05], ["Al", -0.06, 3.12, 0.05], ["Al", -0.06, -1.57, 2.75]]}}}, "notes": {"on all the methods": ["Charges from +3 to −3 were calculated, in a supercell of 96 atoms whose images lie 9.8 Å apart. There, at one mean-value k-point, away from Γ, VASP relaxed 93 defect structures with PBEsol, and then, with r²SCAN, the best at each charge that the defect held. A relaxation stops, often at its first step in the second functional, once it is predicted to gain under 4 meV more in the first or 8 meV in the second (16 after its first step), and that gain is counted. One that runs out of steps may have up to 50 meV left. The size correction (after Kumagai and Oba) uses a static permittivity of 8.9 to 9.6 by axis. Of the structures in PBEsol, 44 began from random distortions, at charges of +3, +2, +1, 0, −1, −2 and −3, and one of these came to no usable end. Where PBEsol left other forms near the best there, the lowest few were relaxed in r²SCAN too. That stage found no clearly lower state that is counted.", "Only the nearest neighbours are listed, so longer bonds may be left out.", "Every value leaves out spin–orbit coupling, which in r²SCAN hardly changes the host's gap.", "The host was relaxed with its symmetry kept. On a coarser k-mesh that both codes took, VASP's gap with the supercell's PAW files differs from our DFT code's in HSE06 by −0.005 eV (−0.1%), and in DD-RSH-CAM by −0.019 eV (−0.3%).", "DD-RSH-CAM's share of exact exchange comes from the electronic permittivity in r²SCAN, and wasn't made self-consistent. Fitted to the screening in the random-phase approximation on r²SCAN's bands, its inverse range is 1.45 Å⁻¹.", "The search can still miss a lower structure. In 91 settled defects of a random sample, twelve further random starting structures at each charge that they held lowered the least energy at some Fermi level by over 0.1 eV in 11, in r²SCAN's first supercell. The median of those falls was 0.4 eV (17% of the gap), and the largest 1.9 eV. Counting unstable charges too, 27 of 424 states fell by over 0.1 eV. This record's values include no such further random structures.", "To scale any error here, 0.1 eV is 2% of this crystal's gap in HSE06. The tests and other runs of ours that the methods' notes cite mostly used earlier builds of the programs."], "on r²SCAN": ["Its formation energy is below zero at every Fermi level, so either the crystal takes up this defect in bulk, or a competing phase that would limit it isn't listed.", "Aligned by the mean electrostatic potential, HSE06's valence-band top lies 0.65 eV below r²SCAN's, and its conduction-band bottom 0.08 eV above r²SCAN's, whose gap is 4.35 eV with the supercell's settings. Unless it is said below, a deep level stays put while those edges move, so its depth changes by that edge's shift.", "With r²SCAN, VASP also relaxed the states that are stable or nearly so in a larger supercell, of 240 atoms whose images lie 14.4 Å apart, and corrected them likewise. That changed their energies by −0.08 eV at +2, −0.03 eV at +1, −0.05 eV at 0, −0.14 eV at −1 and −0.27 eV at −2. One more state was run in that cell, but at a charge of −3, not every run there finished and came to rest, so its energy is less sure. The results include those changes, while the structures and the relaxation that follows a capture are the first cell's. Any other charge takes the change of the nearest one that was repeated. Counting from the valence-band top, the first cell alone gave (+2/+1) at 0.10 eV; (+1/0) at 0.75 eV; (0/−1) at 3.33 eV. A still larger cell might move (−1/−2) by up to as much again, either way.", "At a charge of −1, with four unpaired electrons and 93% of the atoms' spin on one Fe, it has 4 N at 2.06 Å, where B had 4 N at 1.63 to 1.71 Å. At a charge of −2, with three unpaired electrons and 97% of the atoms' spin on one Fe, it has 4 N at 2.12 to 2.16 Å, where B had 4 N at 1.63 to 1.71 Å. At a charge of 0, with five unpaired electrons and 86% of the atoms' spin on one Fe, it has 4 N at 1.96 to 1.99 Å, where B had 4 N at 1.63 to 1.71 Å. At a charge of +1, with four unpaired electrons and 87% of the atoms' spin on one Fe, it has 4 N at 1.88 to 1.94 Å, where B had 4 N at 1.63 to 1.71 Å. At a charge of +2, with three unpaired electrons and 88% of the atoms' spin on one Fe, it has 4 N at 1.84 to 1.88 Å, where B had 4 N at 1.63 to 1.71 Å.", "These energies put the crystal 135 meV per atom above its competing phases of other formulas, so it is taken as level with them, which narrows the chemical potentials' range or fixes them.", "At a charge of −1 the defect can capture a hole from the valence-band top, which frees 3.24 eV. The atoms then move, by 0.8 amu^½ Å in mass-weighted distance, and give 0.66 eV to phonons, so the emission peaks at 2.58 eV. Of that relaxation, 0.25 eV is the correction for the cell's size, mostly for the ions' polarisation beyond it. The motion and its forces are only those within the cell. By the forces that set off that motion, the phonons' mean energy is 84 meV, and so the Huang–Rhys factor is 7.9. That makes the band 0.55 eV wide at half its height in the cold, and 0.57 eV at 300 K. The two states' parabolas cross 2.5 eV up, which is the classical barrier to capture without light. Any error in HSE06's gap passes into these energies. Stiff modes rule the phonons' mean energy, so the Huang–Rhys factor is a lower bound. This isn't the light of a transition within Fe's own d or f shells, which wasn't calculated. In our tests of an earlier version of this method in GaN, emission peaks were 0.15 to 0.9 eV too low, or 4 to 26% of its gap.", "At a charge of +3 at least one starting structure didn't settle, or moved atoms too far out for this cell, and is left out. Where Fe has a partly filled d or f shell, its levels are less sure, since r²SCAN misplaces such a shell. The spin isn't settled, since in the first supercell, with five unpaired electrons the charge of −2 lies only about 0.11 eV higher than with three. That near the valence-band top, and at so high a charge, (+2/+1) may not lie in the gap at all, given the error of the correction for the cell's size. That near the conduction-band bottom, and at so high a charge, (−1/−2) may not lie in the gap at all, given the error of the correction for the cell's size.", "N₂ is taken as no richer than at 1000 K and 1 bar, and all else is at 0 K. With the Fermi level less than 1.87 eV above the valence-band top, or less than 2.98 eV below the conduction-band bottom, its energy is below zero, so it would form until it had pushed the Fermi level back. No growth is in equilibrium with so unstable a crystal. ", "At a charge of +3, where it isn't stable, the last carriers may be the band's own, which only so small a cell holds near the defect. The size correction reaches 2.0 eV in the first supercell, so the energy at a charge of +3 is less sure. The level (+2/+1) lies inside r²SCAN's own valence band, and would leave the gap if it moved with that edge to HSE06's. By this method, the last electron at a charge of −2 is bound hardly more deeply, if at all, than one that traps itself in the perfect crystal, which gains perhaps 0.32 eV with its self-interaction avoided. So it may belong or pass to the host, and that charge may not be stable. HSE06 often makes so wide a gap too narrow, by a few tenths of an eV or, in the widest, by over 2 eV, so levels may lie further from one edge or both than is given, and one just inside the true gap may be missed. The edges' error also passes into the formation energies of charged states, and of those with a shallow or localised carrier.", "The chemical potentials rest on energies at 0 K in r²SCAN, by our DFT code, of the elements, the host and any competing phases, each relaxed within its symmetry and searched for lower magnetic states in small cells. Those phases were picked from lists of known and predicted crystals by earlier calculations and learned potentials' estimates, so one may have been missed. Unmeasured cells that seem to be only the host with a little of the guest weren't counted."], "on HSE06": ["Our DFT code then relaxed the perfect cell and nine of the defect's structures in HSE06, on the same lattice. The perfect cell's atoms moved by up to 0.01 Å, which gained 0.01 eV, and the defect's structures were given the same moves beforehand. The valence-band top and the gap of 5.04 eV are HSE06's by our DFT code for the crystal's own cell, whose atoms were relaxed likewise, but on a k-mesh and with its symmetry kept. That narrowed the gap by 0.04 eV.", "At each structure's end our DFT code searched for a lower electronic state, with the net spin free. The atoms were held in that search, so it can miss a state that is lower only once they have moved. For the states that count it found none more than 0.03 eV lower.", "At a charge of −2 the defect was also relaxed from the structure and spin that it has in DD-RSH-CAM, which gave no clearly lower state that it holds tightly.", "With r²SCAN, VASP also relaxed the states that are stable or nearly so in a larger supercell, of 240 atoms whose images lie 14.4 Å apart, and corrected them likewise. That changed their energies by −0.08 eV at +2, −0.03 eV at +1, −0.05 eV at 0, −0.14 eV at −1 and −0.27 eV at −2. One more state was run in that cell, but at a charge of −3, not every run there finished and came to rest, so its energy is less sure. HSE06 wasn't run in that cell, and its energies at those charges are given the same changes. A still larger cell might move a level by up to as much again, either way. Any other charge takes the change of the nearest one that was repeated.", "As the Fermi level rises through the gap, the defect's charge goes from +1 to 0, then −1, then −3. (+1/0) lies 0.15 eV above the valence-band top and 4.90 eV below the conduction-band bottom. (0/−1) lies 2.79 eV above the valence-band top and 2.26 eV below the conduction-band bottom. (−1/−3) lies 4.89 eV above the valence-band top and 0.15 eV below the conduction-band bottom. It takes more than one electron at once (negative U), and there the charge −2 lies 0.26 eV higher.", "Counting from the valence-band top, the study from r²SCAN's energies, in HSE06's gap of 5.08 eV on r²SCAN's structure, has (+2/+1) at 0.15 eV; (+1/0) at 0.73 eV; (0/−1) at 3.24 eV; (−1/−2) at 5.00 eV.", "At a charge of −1, with four unpaired electrons and 88% of the atoms' spin on one Fe, it has 4 N at 2.06 to 2.09 Å, where B had 4 N at 1.63 to 1.71 Å. At a charge of 0, with five unpaired electrons and 81% of the atoms' spin on one Fe, it has 4 N at 1.97 Å, where B had 4 N at 1.63 to 1.71 Å. At a charge of +1, with four unpaired electrons and 82% of the atoms' spin on one Fe, it has 4 N at 1.90 to 1.94 Å, where B had 4 N at 1.63 to 1.71 Å. At a charge of −3, with four unpaired electrons and 88% of the atoms' spin on one Fe, it has 4 N at 2.07 Å, where B had 4 N at 1.63 to 1.71 Å.", "The defect's own relaxation in HSE06 gained 0.04 eV at +3, 0.01 eV at +2, 0.01 eV at +1, 0.01 eV at 0, 0.03 eV at −1, 0.02 eV at −2 and 0.02 eV at −3.", "At a charge of −1 the defect can capture a hole from the valence-band top, which frees 2.79 eV. The atoms then move, by 0.8 amu^½ Å in mass-weighted distance, and give 0.73 eV to phonons, so the emission peaks at 2.06 eV. Of that relaxation, 0.25 eV is the correction for the cell's size, mostly for the ions' polarisation beyond it. The motion and its forces are only those within the cell. By the forces that set off that motion, the phonons' mean energy is 84 meV, and so the Huang–Rhys factor is 8.7. That makes the band 0.59 eV wide at half its height in the cold, and 0.61 eV at 300 K. The two states' parabolas cross 1.4 eV up, which is the classical barrier to capture without light. Any error in HSE06's gap passes into these energies. Stiff modes rule the phonons' mean energy, so the Huang–Rhys factor is a lower bound. This isn't the light of a transition within Fe's own d or f shells, which wasn't calculated. This hybrid's light, as it's calculated here, wasn't checked against measurement.", "At a charge of +3 at least one starting structure didn't settle, or moved atoms too far out for this cell, and is left out. Where Fe has a partly filled d or f shell, its levels are less sure, since its starting structures and spins come from semilocal functionals, and a hybrid too can misplace such a shell. That near the conduction-band bottom, and at so high a charge, (−1/−3) may not lie in the gap at all, given the error of the correction for the cell's size.", "In the study in r²SCAN, the last electron at a charge of −3 is bound hardly more deeply, if at all, than one that traps itself in the perfect crystal, which gains perhaps 0.32 eV with its self-interaction avoided. So it may belong or pass to the host, and that charge may not be stable. HSE06 often makes so wide a gap too narrow, by a few tenths of an eV or, in the widest, by over 2 eV, so levels may lie further from one edge or both than is given, and one just inside the true gap may be missed."], "on DD-RSH-CAM": ["Our DFT code then relaxed the perfect cell and eight of the defect's structures in DD-RSH-CAM, on the same lattice. The perfect cell's atoms hardly moved. The valence-band top and the gap of 5.89 eV are DD-RSH-CAM's by our DFT code for the crystal's own cell, whose atoms were relaxed likewise, but on a k-mesh and with its symmetry kept. That hardly changed the gap. DD-RSH-CAM's share of exact exchange falls from 100% at short range to 23% at long range, which is the inverse of the crystal's electronic permittivity, and is half way between at 0.3 Å.", "At each structure's end our DFT code searched for a lower electronic state, with the net spin free. The atoms were held in that search, so it can miss a state that is lower only once they have moved. For the states that count it found none more than 0.03 eV lower.", "With r²SCAN, VASP also relaxed the states that are stable or nearly so in a larger supercell, of 240 atoms whose images lie 14.4 Å apart, and corrected them likewise. That changed their energies by −0.08 eV at +2, −0.03 eV at +1, −0.05 eV at 0, −0.14 eV at −1 and −0.27 eV at −2. One more state was run in that cell, but at a charge of −3, not every run there finished and came to rest, so its energy is less sure. DD-RSH-CAM wasn't run in that cell, and its energies at those charges are given the same changes. A still larger cell might move a level by up to as much again, either way. Any other charge takes the change of the nearest one that was repeated.", "As the Fermi level rises through the gap, the defect's charge goes from +1 to 0, then −1, then −3. (+1/0) lies 0.30 eV above the valence-band top and 5.60 eV below the conduction-band bottom. (0/−1) lies 3.59 eV above the valence-band top and 2.30 eV below the conduction-band bottom. (−1/−3) lies 5.50 eV above the valence-band top and 0.39 eV below the conduction-band bottom. It takes more than one electron at once (negative U), and there the charge −2 lies 0.12 eV higher.", "Counting from the valence-band top, the study from r²SCAN's energies, in HSE06's gap of 5.1 eV, has (+2/+1) at 0.15 eV; (+1/0) at 0.73 eV; (0/−1) at 3.24 eV; (−1/−2) at 5.00 eV. That puts (+2/+1) 4.94 eV, (+1/0) 4.35 eV, (0/−1) 1.85 eV and (−1/−2) 0.08 eV below HSE06's conduction-band bottom.", "At a charge of −1, with four unpaired electrons and 92% of the atoms' spin on one Fe, it has 4 N at 2.08 to 2.11 Å, where B had 4 N at 1.63 to 1.71 Å. At a charge of 0, with five unpaired electrons and 86% of the atoms' spin on one Fe, it has 4 N at 1.99 Å, where B had 4 N at 1.63 to 1.71 Å. At a charge of +1, with four unpaired electrons and 81% of the atoms' spin on one Fe, it has 4 N at 1.94 to 2.05 Å, where B had 4 N at 1.63 to 1.71 Å. At a charge of −3, with four unpaired electrons and 92% of the atoms' spin on one Fe, it has 4 N at 2.07 to 2.10 Å, where B had 4 N at 1.63 to 1.71 Å.", "The defect's own relaxation in DD-RSH-CAM gained 0.64 eV at +3, 0.28 eV at +2, 0.15 eV at +1, 0.02 eV at 0, 0.05 eV at −1, 0.06 eV at −2 and 0.05 eV at −3.", "At a charge of −1 the defect can capture a hole from the valence-band top, which frees 3.59 eV. The atoms then move, by 0.9 amu^½ Å in mass-weighted distance, and give 0.88 eV to phonons, so the emission peaks at 2.71 eV. Of that relaxation, 0.26 eV is the correction for the cell's size, mostly for the ions' polarisation beyond it. The motion and its forces are only those within the cell. By the forces that set off that motion, the phonons' mean energy is 83 meV, and so the Huang–Rhys factor is 11. That makes the band 0.64 eV wide at half its height in the cold, and 0.66 eV at 300 K. The two states' parabolas cross 2.1 eV up, which is the classical barrier to capture without light. Any error in DD-RSH-CAM's gap passes into these energies. Stiff modes rule the phonons' mean energy, so the Huang–Rhys factor is a lower bound. This isn't the light of a transition within Fe's own d or f shells, which wasn't calculated. This hybrid's light, as it's calculated here, wasn't checked against measurement.", "At a charge of +3 at least one starting structure didn't settle, or moved atoms too far out for this cell, and is left out. Where Fe has a partly filled d or f shell, its levels are less sure, since its starting structures and spins come from semilocal functionals, and a hybrid too can misplace such a shell.", "In the study in r²SCAN, the last electron at a charge of −3 is bound hardly more deeply, if at all, than one that traps itself in the perfect crystal, which gains perhaps 0.32 eV with its self-interaction avoided. So it may belong or pass to the host, and that charge may not be stable.", "The search can miss holes that are trapped on separate anions, and the hybrid was given a further start for them only where its notes say so, on one choice of atoms. So a state with several holes may lie lower than any here, by some tenths of an eV or more, which would move or add levels on the valence band's side."]}, "run_times": ["HSE06 single point, with a search for lower states, in our DFT code, 2 runs (96 atoms): 156 to 1,180 s each on 8 vCPUs (AMD EPYC, Intel Xeon).", "HSE06 relaxation, with a search for lower states, in our DFT code, 10 runs (96 atoms): 151 to 2,892 s each on 8 vCPUs (AMD EPYC, Intel Xeon).", "HSE06 band edges of the host in our DFT code (16 atoms): 18 s on 16 vCPUs (AMD EPYC).", "HSE06 relaxation of the host's own cell in our DFT code (16 atoms): 50 s on 8 vCPUs (AMD EPYC).", "HSE06 band edges of the host in our DFT code (16 atoms): 128 s on 8 vCPUs (Intel Xeon).", "DD-RSH-CAM single point, with a search for lower states, in our DFT code, 2 runs (96 atoms): 243 to 980 s each on 8 vCPUs (AMD EPYC, Intel Xeon).", "DD-RSH-CAM relaxation, with a search for lower states, in our DFT code, 9 runs (96 atoms): 151 to 5,106 s each on 8 vCPUs (AMD EPYC, Intel Xeon).", "DD-RSH-CAM band edges of the host in our DFT code (16 atoms): 27 s on 16 vCPUs (AMD EPYC).", "DD-RSH-CAM relaxation of the host's own cell in our DFT code (16 atoms): 93 s on 8 vCPUs (AMD EPYC).", "DD-RSH-CAM band edges of the host in our DFT code (16 atoms): 83 s on 8 vCPUs (AMD EPYC).", "HSE06 single point of a reference in our DFT code, 2 runs (1 to 12 atoms): 19 to 76 s each on 8 vCPUs (AMD EPYC).", "r²SCAN single point, with a search for lower states, in our DFT code, 6 runs (96 atoms): 30 to 499 s each on 8 vCPUs (AMD EPYC, Intel Xeon).", "r²SCAN single point of a reference in our DFT code, 2 runs (1 to 12 atoms): 3 to 4 s each on 8 vCPUs (AMD EPYC)."]}